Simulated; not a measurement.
{"formula": "Na2CdGe2Se6", "space_group": "Cc", "property": "an insulator's quasiparticle gap, as photoemission measures it", "method": {"name": "a repeat of G₀W₀, starting from the crystal as relaxed in r²SCAN+rVV10", "program": "VASP 6.6.1", "settings": {"start": "r²SCAN"}, "as_run": ["G₀W₀ was repeated only on a coarser k-mesh and with the smaller bases, with no estimate of the repeat's own error. The corrections for finer meshes and for the largest basis are our DFT code's in both results, and are unchecked."], "by_quantity": ["band gap, least direct gap: G₀W₀ from r²SCAN"], "the_first_calculation_in_general": "One step of many-body perturbation theory corrects a starting functional's band edges for screened exchange and correlation. Excitons, phonons and spin–orbit coupling, which usually lower absorption edges, are left out. Started from r²SCAN it averaged 0.1 eV above 24 simple solids' measured gaps, and started from HSE06 0.3, scattering by 0.2. From r²SCAN, shallow filled d levels left gaps too narrow, by 1.4 eV in CuCl and 0.5 in ZnO, probably partly because our basis is incomplete. Our DFT code calculates the quasiparticle levels. Our own scripts extrapolate them in plane waves and k-points, interpolate the corrections onto the crystal's denser bands, and for heavy atoms may estimate spin–orbit coupling from its effect in r²SCAN."}, "notes": ["VASP repeated G₀W₀ from r²SCAN on the ground state's structure, with its own PAW files, on 1 k-point. VASP also repeated the runs that extrapolate the basis, up to a cutoff of 165 eV in the screening, on a coarse mesh. The corrections for finer meshes and higher cutoffs are our DFT code's."], "caution": "Some of these results are doubtful; see the notes after them.", "structure": {"cell": {"a": 7.542, "b": 13.22, "c": 12.11, "beta": 98.49}, "sites": [["Na", "4a", 0, 0.0042, 0], ["Na", "4a", 0.1095, 0.3009, 0.633], ["Cd", "4a", 0.1692, 0.2515, 0.2906], ["Ge", "4a", 0.0483, 0.3599, 0.0106], ["Ge", "4a", 0.3589, 0.0228, 0.7623], ["Se", "4a", 0.0892, 0.0581, 0.2732], ["Se", "4a", 0.1279, 0.4333, 0.8438], ["Se", "4a", 0.3158, 0.3449, 0.1322], ["Se", "4a", 0.3433, 0.1884, 0.8182], ["Se", "4a", 0.3755, 0.2865, 0.4835], ["Se", "4a", 0.3898, 0.0034, 0.0697]], "relaxed_in": "r²SCAN+rVV10", "starting_structure": "a measured one from the Crystallography Open Database"}, "values": {"band_gap_by_G₀W₀_from_r²SCAN_in_eV": 3.04, "least_direct_gap_by_G₀W₀_from_r²SCAN_in_eV": 3.04, "excess_of_the_least_direct_gap_over_the_band_gap_by_G₀W₀_from_r²SCAN_in_eV": 0}, "notes_on_the_results": {"notes": ["Band gap by G₀W₀: 3.04 eV with VASP's runs in place of those of our DFT code, against 3.00 from our DFT code alone.", "G₀W₀ was repeated only on a coarser k-mesh and with the smaller bases, with no estimate of the repeat's own error. The corrections for finer meshes and for the largest basis are our DFT code's in both results, and are unchecked."]}, "run_times": {"this_calculation": ["VASP, G₀W₀@r²SCAN quasiparticle energies with their ground state, 3 runs (22 atoms, 1 k-point): from 9.6 min (1,560 bands, 100 eV screening cutoff) to 27 min (3,120 bands, 165 eV screening cutoff) on 60 vCPUs, summing to 52 min."]}}